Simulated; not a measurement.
{"formula": "TmZn", "space_group": "Pm-3m", "property": "relaxed structure and ground state", "method": {"name": "AM05", "program": "VASP 6.6.1", "in_general": "The crystal is relaxed with density functional theory in VASP, a plane-wave PAW code, using AM05, a GGA functional, with spin. DFT starts from a learned potential's guess (PET-MAD or PET-OMat) where that lies near the starting structure, and from the starting structure too where the guess goes far. A few collinear magnetic orders are tried wherever a moment survives, and the relaxation keeps the starting symmetry unless such an order lowers it. All this is at 0 K, for perfectly ordered crystals, without zero-point energy, spin–orbit coupling, a Hubbard U or long-range dispersion forces. VASP gives the energies, forces and stresses, and our own optimiser moves the atoms and the cell, with the stress corrected for the finite cutoff.", "caveats": ["Holding 4f in the core can leave false steps in formation energy against La and Lu, which keep it in the valence. We haven't measured them in AM05. A frozen 4f shell overstates the lanthanides' contraction. In our r²SCAN tests against measured cells, insulators' volumes were typically 2% too large with Pr or Nd and 1 to 2% too small with Dy to Tm, against 0.5% too large with Y, La or Lu.", "Our PAW files hold the 4f electrons of Tm in the core, as those of a trivalent ion, so its 4f moments and levels are left out unless a method treats that shell by name."]}, "notes": ["Tm is calculated as trivalent, with its 4f electrons held in the core, so their moment and levels are left out.", "Holding 4f in the core can leave false steps in formation energy against La and Lu, which keep it in the valence. We haven't measured them in AM05. A frozen 4f shell overstates the lanthanides' contraction. In our r²SCAN tests against measured cells, insulators' volumes were typically 2% too large with Pr or Nd and 1 to 2% too small with Dy to Tm, against 0.5% too large with Y, La or Lu."], "values": {"volume_Å3_per_atom": 20.8, "density_g_per_cm3": 9.35, "formation_energy_eV_per_atom": -0.34, "band_gap_eV": 0.0, "magnetic_order_without_4f_moments": "none"}, "structure": {"cell": {"a": 3.465}, "sites": [["Tm", "1a", 0, 0, 0], ["Zn", "1b", 0.5, 0.5, 0.5]], "relaxed_in": "AM05", "starting_structure": "a measured one from the Crystallography Open Database", "before_relaxation": {"space_group": "Pm-3m", "cell": {"a": 3.514}, "sites": [["Tm", "1a", 0, 0, 0], ["Zn", "1b", 0.5, 0.5, 0.5]]}}, "measured": ["Measured at an unlisted temperature: a = 3.514 Å (Sov. J. Contemp. Phys. 25, 24, 1990; COD 1539463). The relaxed volume is 4.1% smaller."], "notes_on_the_results": {"notes": ["Relaxed TmZn: space group Pm-3m, 2 atoms in the primitive cell, 20.80 Å³ per atom, 9.35 g/cm³", "Neighbours: Tm has 8 Zn at 3.00 Å and 6 Tm at 3.47 Å. Zn has 8 Tm at 3.00 Å [cube]. The shortest Zn–Zn distance is 3.47 Å.", "Formation energy: −0.340 eV per atom, from hcp Tm (space group P6_3/mmc) and hcp Zn (space group P6_3/mmc).", "Magnetism: no moments. No lower state came from starting with parallel or opposed spins. Tm's 4f moment is left out, since its 4f electrons are held in the core.", "Band gap (AM05): none, so it is a metal. The density of states at the Fermi level, averaged over about 0.1 eV, is 1.13 per eV per atom."]}, "run_times": {"this_calculation": ["The learned potential PET-OMat, first guess at the structure, which DFT may not use (2 atoms): 7 s on 4 vCPUs (Intel Xeon).", "VASP, AM05 single point, 7 runs (light settings): from 8 s (2 atoms, 108 k-points, spin-polarised) to 28 s (4 atoms, 8×8×8 k-mesh, spin-polarised) on 16 vCPUs, summing to 1.8 min.", "The learned potential PET-OMat, finite-difference Hessian to precondition DFT's relaxation, 2 runs (2 atoms): 8 to 9 s each on 4 vCPUs (Intel Xeon).", "VASP, AM05 relaxation, 2 runs (2 atoms, 3 steps): 17 s (1,024 k-points) and 21 s (2,916 k-points) on 16 vCPUs.", "VASP, AM05 single point with band energies (2 atoms, 11×11×11 k-mesh, bands at 118 k-points): 10 s on 16 vCPUs (Intel Xeon).", "Together these used 43 vCPU-minutes."]}}